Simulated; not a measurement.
{"material": "amorphous Si₉₄La₆ oxynitride with 83% N", "family": "silicate glasses and oxynitrides", "design": {"base": "Si", "second": "La", "second_percent": 6, "third": null, "third_percent": 0, "fourth": null, "fourth_percent": 0, "nitrogen": 83}, "nominal_atomic_percent": {"La": 2.51, "N": 48.3, "O": 9.89, "Si": 39.29}, "method": "One cell of this glass, which learned potentials quenched from the melt and DFT then relaxed. One cell's values scatter about the glass's. Springs kept the hot anions from pairing. So fast a quench leaves more disorder than a real glass has, and the composition may really crystallise or unmix. VASP then calculated the cells in r²SCAN+rVV10 at one k-point, without spin. A cell counts as relaxed if no force is over 0.15 eV/Å. A learned potential proposes how the ions follow a strain or a field, and directions in which it slides are pinned. That can leave one cell's modulus a fifth too high. The moduli are Voigt's averages, an upper bound. Neighbours are counted within 1.32 times the cation's usual distance to its three nearest anions, and their means are over the cations. The mean bond length averages each kind of bond's median. The formation energy is from the elements' crystals and molecules, whose runs had their own cutoff and k-meshes, with no correction. The electrons' responses are plain r²SCAN's. The spectrum is of independent electrons on a finer mesh, with the empty bands raised by HSE06's shift. Tauc's line is fitted where α is 30,000 to 200,000 per cm, and no gap is given where it ends well below the cells' lowest transitions. The index is at 633 nm, from ε∞ in a finite field, with that spectrum's dispersion.", "check_against_measurements": {"summary": "Against measurements on dense films and bulk glasses of oxides and oxynitrides, this method's mean error, and its root-mean-square error in a change, were: density 1% low and 5% (45 cases); Young's modulus 18% low and 21% (29 cases); index 1% high and 3% (34 cases); dielectric constant κ 3% low and 37% (76 cases); Tauc gap 13% low and 23% (31 cases, and 1 with no value). Over amorphous materials of all sorts, they were 1% high and 2% for 50 bond lengths, and 1% high and 13% for 53 coordination numbers. No formation energy or thermal conductivity was compared.", "properties": {"density": {"bar": "met", "least_change_taken_as_resolved": "12%"}, "Young's modulus": {"bar": "missed, with an error in a change of 21% (23% among films), against a bar of 11% and 64% for predicting no change", "least_change_taken_as_resolved": "26%"}, "refractive index": {"bar": "missed, with an error in a change of 4.1% among films, against a bar of 3.5% and 19% for predicting no change", "least_change_taken_as_resolved": "7%"}, "dielectric constant κ": {"bar": "missed, with an error in a change of 37% (45% among films), against a bar of 15% and 90% for predicting no change", "least_change_taken_as_resolved": "45%"}, "Tauc gap": {"bar": "missed, with an error in a change of 23%, against a bar of 9% and 39% for predicting no change", "least_change_taken_as_resolved": "26%"}, "mean bond length": {"bar": "missed, with an error in a change of 2.7% among films, against a bar of 2% and 22% for predicting no change", "least_change_taken_as_resolved": "4%"}, "mean coordination number": {"bar": "missed, with an error in a change of 13% (15% among films), against a bar of 10% and 69% for predicting no change", "least_change_taken_as_resolved": "17%"}}}, "atoms_in_the_cell": {"La": 3, "N": 51, "O": 10, "Si": 41}, "density_g_per_cm3": 3.352, "youngs_modulus_gpa": 199.93, "mean_coordination": 4.227, "mean_bond_length_angstrom": 1.827, "formation_energy_ev_per_atom": -1.399, "bulk_modulus_gpa": 142.496, "shear_modulus_gpa": 78.951, "failures": [], "structure_from_the_learned_potential": {"cubic_cell_side_angstrom": 10.658, "positions_angstrom": {"La": [[5.364, 10.029, 4.586], [7.596, 0.507, 7.666], [2.621, 3.815, 0.11]], "N": [[2.94, 9.4, 0.404], [3.285, 0.5, 2.978], [10.592, 6.766, 3.421], [4.723, 8.012, 8.852], [3.552, 5.777, 5.871], [9.418, 9.794, 5.823], [0.249, 1.054, 7.267], [3.513, 3.041, 4.261], [1.792, 8.972, 3.077], [0.514, 4.839, 10.609], [5.213, 5.333, 8.397], [8.04, 5.26, 3.637], [7.637, 10.538, 3.37], [1.998, 7.77, 9.522], [9.021, 6.226, 1.169], [5.408, 0.089, 8.559], [10.081, 6.928, 9.304], [5.158, 3.573, 6.381], [0.47, 0.862, 4.09], [0.346, 10.12, 9.963], [9.648, 0.874, 1.56], [9.673, 9.11, 3.067], [8.447, 9.098, 0.661], [7.193, 7.09, 9.931], [7.539, 7.982, 4.597], [8.062, 5.051, 8.645], [1.814, 10.235, 5.606], [0.681, 5.419, 5.708], [2.644, 0.271, 8.465], [6.292, 6.214, 5.792], [1.418, 2.454, 2.077], [10.369, 4.346, 3.411], [4.052, 2.651, 8.902], [8.943, 2.377, 3.465], [0.521, 7.798, 1.004], [4.389, 1.003, 0.317], [7.133, 2.887, 8.274], [6.001, 3.643, 10.418], [4.49, 6.957, 0.42], [10.073, 3.652, 7.953], [6.291, 2.635, 3.869], [7.021, 1.732, 1.397], [8.931, 3.187, 10.552], [6.5, 9.013, 6.828], [5.213, 5.25, 3.613], [0.593, 8.141, 7.151], [2.164, 3.359, 6.761], [6.645, 7.193, 2.185], [0.988, 2.353, 9.375], [8.105, 3.558, 5.826], [4.32, 3.006, 1.924]], "O": [[6.516, 1.163, 5.818], [4.272, 7.518, 3.447], [1.817, 5.702, 8.083], [8.505, 7.305, 7.195], [3.807, 1.174, 6.152], [4.006, 9.359, 6.64], [8.549, 0.653, 9.901], [8.971, 9.321, 8.478], [5.024, 9.37, 1.947], [2.372, 5.604, 3.419]], "Si": [[8.824, 10.093, 2.051], [6.529, 2.77, 5.583], [7.471, 1.638, 3.078], [3.764, 6.05, 4.129], [0.791, 2.7, 7.564], [4.945, 3.601, 3.414], [5.415, 3.565, 8.651], [10.48, 6.386, 0.237], [5.064, 5.369, 6.619], [5.038, 7.683, 1.937], [2.024, 5.149, 6.555], [0.231, 0.218, 5.706], [9.3, 9.826, 10.004], [3.573, 2.779, 5.951], [6.723, 6.304, 3.877], [1.023, 0.655, 8.891], [8.894, 3.885, 4.252], [3.545, 8.079, 10.086], [9.731, 8.631, 7.114], [7.559, 3.801, 9.748], [8.601, 9.296, 4.337], [5.531, 6.679, 9.568], [8.539, 1.678, 0.549], [8.484, 6.645, 8.822], [7.114, 7.618, 6.189], [9.438, 5.725, 2.763], [4.141, 0.986, 9.21], [2.91, 2.217, 2.838], [0.833, 5.501, 4.102], [0.969, 7.096, 8.368], [0.422, 8.185, 2.696], [5.479, 2.322, 0.807], [1.869, 10.389, 3.85], [2.929, 10.573, 6.795], [5.185, 9.261, 7.83], [3.827, 10.422, 1.425], [10.412, 3.608, 9.719], [10.565, 1.878, 2.802], [8.445, 3.85, 7.46], [1.353, 8.881, 10.653], [7.788, 7.419, 0.91]]}}, "structure_relaxed_by_dft": {"cubic_cell_side_angstrom": 10.656, "positions_angstrom": {"La": [[5.364, 9.987, 4.587], [7.598, 0.505, 7.658], [2.644, 3.826, 0.084]], "N": [[2.943, 9.399, 0.402], [3.293, 0.503, 2.983], [10.604, 6.748, 3.39], [4.727, 8.009, 8.854], [3.549, 5.784, 5.875], [9.409, 9.803, 5.826], [0.249, 1.063, 7.265], [3.511, 3.046, 4.257], [1.794, 8.985, 3.063], [0.527, 4.844, 10.609], [5.202, 5.327, 8.402], [8.044, 5.256, 3.64], [7.628, 10.527, 3.368], [1.993, 7.785, 9.513], [9.018, 6.219, 1.164], [5.404, 0.093, 8.537], [10.083, 6.92, 9.303], [5.155, 3.569, 6.382], [0.486, 0.882, 4.1], [0.344, 10.132, 9.967], [9.649, 0.877, 1.562], [9.676, 9.108, 3.07], [8.442, 9.097, 0.657], [7.192, 7.086, 9.934], [7.544, 7.97, 4.599], [8.059, 5.052, 8.64], [1.807, 10.214, 5.609], [0.675, 5.41, 5.704], [2.642, 0.273, 8.462], [6.289, 6.205, 5.795], [1.422, 2.442, 2.064], [10.369, 4.319, 3.409], [4.057, 2.646, 8.906], [8.928, 2.361, 3.475], [0.516, 7.806, 0.999], [4.389, 0.994, 0.323], [7.128, 2.892, 8.274], [6.001, 3.651, 10.426], [4.49, 6.96, 0.426], [10.074, 3.661, 7.953], [6.292, 2.66, 3.864], [7.014, 1.727, 1.399], [8.932, 3.192, 10.556], [6.503, 9.009, 6.821], [5.204, 5.263, 3.613], [0.588, 8.135, 7.135], [2.176, 3.367, 6.769], [6.642, 7.19, 2.191], [0.987, 2.358, 9.373], [8.104, 3.549, 5.825], [4.317, 3.009, 1.921]], "O": [[6.52, 1.16, 5.801], [4.277, 7.536, 3.473], [1.815, 5.704, 8.081], [8.504, 7.303, 7.2], [3.798, 1.166, 6.139], [4.001, 9.342, 6.635], [8.539, 0.66, 9.899], [8.982, 9.328, 8.475], [5.022, 9.365, 1.954], [2.373, 5.609, 3.423]], "Si": [[8.821, 10.089, 2.05], [6.523, 2.772, 5.576], [7.453, 1.627, 3.086], [3.761, 6.062, 4.143], [0.794, 2.713, 7.561], [4.939, 3.613, 3.409], [5.42, 3.558, 8.651], [10.485, 6.388, 0.241], [5.056, 5.365, 6.627], [5.035, 7.679, 1.946], [2.02, 5.15, 6.55], [0.233, 0.22, 5.709], [9.299, 9.833, 10.009], [3.573, 2.776, 5.946], [6.726, 6.303, 3.877], [1.025, 0.661, 8.889], [8.882, 3.875, 4.248], [3.541, 8.078, 10.083], [9.725, 8.633, 7.111], [7.557, 3.808, 9.754], [8.599, 9.291, 4.336], [5.53, 6.672, 9.573], [8.536, 1.683, 0.556], [8.486, 6.638, 8.834], [7.115, 7.607, 6.19], [9.436, 5.71, 2.751], [4.145, 0.981, 9.211], [2.911, 2.222, 2.832], [0.829, 5.485, 4.096], [0.968, 7.102, 8.363], [0.427, 8.184, 2.69], [5.474, 2.322, 0.803], [1.873, 10.396, 3.851], [2.923, 10.562, 6.794], [5.184, 9.254, 7.822], [3.823, 10.418, 1.435], [10.413, 3.612, 9.726], [10.562, 1.898, 2.809], [8.445, 3.851, 7.458], [1.351, 8.891, 0.0], [7.788, 7.419, 0.914]]}}, "run_times": ["melt and quench on the learned potential PET-MAD-S 1.6 (with VASP's single points, to correct its pressure), 6 runs (98 to 105 atoms): 3,970 to 7,146 s each on 4 vCPUs (AMD EPYC, Intel Xeon).", "r²SCAN+rVV10 relaxation in VASP, 6 runs (98 to 105 atoms): 188 to 779 s each on 16 vCPUs (AMD EPYC, Intel Xeon).", "r²SCAN response to a field in VASP, 4 runs (98 to 103 atoms): 873 to 1,843 s each on 16 vCPUs (AMD EPYC, Intel Xeon).", "r²SCAN+rVV10 force constants in VASP, 4 runs (98 to 103 atoms): 580 to 674 s each on 16 vCPUs (AMD EPYC, Intel Xeon).", "r²SCAN+rVV10 elastic constants in VASP, 6 runs (98 to 105 atoms): 533 to 1,214 s each on 16 vCPUs (AMD EPYC, Intel Xeon).", "HSE06 levels in VASP, 4 runs (98 to 103 atoms): 143 to 181 s each on 16 vCPUs (AMD EPYC, Intel Xeon).", "r²SCAN optical spectrum in VASP, 4 runs (98 to 103 atoms): 528 to 824 s each on 16 vCPUs (AMD EPYC, Intel Xeon)."]}